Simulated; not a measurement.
{"formula": "NaMnGe2O6", "space_group": "C2/c", "property": "electronic permittivity and Born charges", "method": {"name": "HSE06 perturbation theory, with the ions held, on the structure from r²SCAN+U (U = 1.7 eV on Mn), in its magnetic order", "program": "dft", "known_error": "In our tests of HSE06 on 15 magnetic insulators, beside four in which it gave no value or didn't finish, the electronic permittivity was typically 6% from the measured one, and no crystal's mean error was much over 10%, except in two compounds of Eu, whose values were 20 and 51% too high."}, "notes": ["The indices and the reflectance, at normal incidence, hold well below the gap and above the vibrations, and the polarisability is by Clausius and Mossotti's relation. A single permittivity is a mean over directions, and the single index and the reflectance follow from the mean electronic permittivity. The principal indices are listed lowest first, and the birefringence is their spread.", "Tensors have x along a and y in the plane of a and b, and a Born tensor is that of the atom at its site's listed position, with a row for each direction of the field. An element's sites are numbered in the structure's order.", "The structure's stability wasn't tested in HSE06.", "The remaining notes are on the crystal's structure and ground state.", "In our tests on oxides, the gap in r²SCAN with a U missed measured ones by 0.5 eV on average, and was about as often too wide as too narrow.", "r²SCAN+U can choose the wrong magnetic order, or give one to a crystal that really has none."], "caution": "Some of these results are doubtful; see the notes after them.", "structure": {"cell": {"a": 9.854, "b": 8.716, "c": 5.597, "beta": 104.77}, "sites": [["Na", "4e", 0, 0.1967, 0.25], ["Mn", "4e", 0, 0.588, 0.25], ["Ge", "8f", 0.2083, 0.0932, 0.7564], ["O", "8f", 0.1092, 0.419, 0.1535], ["O", "8f", 0.1353, 0.0148, 0.9856], ["O", "8f", 0.1379, 0.2743, 0.6847]], "relaxed_in": "r²SCAN+U (U = 1.7 eV on Mn)", "starting_structure": "a calculated one from the Materials Project"}, "values": {"electronic_permittivity": 3.54, "refractive_index": 1.88, "principal_refractive_indices": [1.798, 1.911, 1.93], "birefringence": 0.132, "reflectance_below_the_gap": 0.093, "electronic_polarisability_Å3_per_formula_unit": 12.7, "electronic_permittivity_tensor": [[3.72, 0, -0.07], [0, 3.65, 0], [-0.07, 0, 3.24]], "born_charges_e": [{"site": "Na", "mean": 1.13, "tensor": [[1.09, 0, -0.02], [0, 1.18, 0], [0.03, 0, 1.13]]}, {"site": "Mn", "mean": 3.44, "tensor": [[3.86, 0, -0.45], [0, 3.64, 0], [-0.11, 0, 2.82]]}, {"site": "Ge", "mean": 3.61, "tensor": [[3.55, -0.82, 0.13], [-0.49, 3.67, -0.31], [-0.17, 0.08, 3.6]]}, {"site": "O1", "mean": -1.98, "tensor": [[-2.4, 0.74, -0.17], [0.72, -1.73, -0.22], [-0.07, -0.25, -1.81]]}, {"site": "O2", "mean": -1.91, "tensor": [[-1.55, -0.21, 0.25], [-0.15, -1.7, 0.7], [0.28, 0.76, -2.47]]}, {"site": "O3", "mean": -2.0, "tensor": [[-2.07, 1.21, 0.02], [1.13, -2.65, 0.03], [0, 0.01, -1.3]]}]}, "ground_state": {"method": "r²SCAN+U", "program": "dft", "energy_above_hull_meV_per_atom": 3, "magnetic_order": "ferromagnetic"}, "notes_on_the_results": {"notes": ["Where the gap without exact exchange is narrow or closed, as it is here, HSE06's electronic permittivity can be far off."]}, "run_times": {"this_property": ["HSE06 single point (20 atoms, 40 k-points, spin-polarised): 3.0 min on 16 vCPUs (AMD EPYC).", "HSE06 DFPT permittivity and Born charges with their ground state (20 atoms, 40 k-points, further k-points of its own for the field's response, spin-polarised): 6.8 min on 32 vCPUs (Intel Xeon).", "Together these used 4.4 vCPU-hours."]}}